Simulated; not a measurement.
{"formula": "PbVO2(SeO3)F", "space_group": "Pbca", "property": "the gap and the moments in a hybrid functional", "method": {"name": "a hybrid functional, starting from the crystal as relaxed in r²SCAN", "program": "dft", "settings": {"hybrid": "r2SCANh"}, "run_in": "r²SCANh", "as_run": ["The DFT code calculated the crystal as relaxed in r²SCAN, with no atom moved, in r²SCANh, which has 10% exact exchange at every range, with the rest of exchange and correlation from r²SCAN."], "in_general": "Bands and any moments are made self-consistent in the hybrid from the ground state's magnetic order, with atoms held and without spin–orbit coupling. The less a crystal screens, the more exact exchange it needs. In our tests against 125 nonmagnetic solids' measured gaps, HSE06 was mostly nearer where PBE0 gave under 5 eV, which averaged 0.5 too wide. PBE0 was nearer above. Beyond 6.5 eV both fell short. The DFT code gives the levels and the moments, and our own scripts find the band edges among them.", "caveats": ["Spin–orbit coupling, which is left out, may narrow this gap. In our tests on 186 insulators with lead, pooled over methods from PBE and r²SCAN to hybrids and G₀W₀, it took 0.3 eV off the gap in the median, and up to 1.4."]}, "notes": ["The DFT code calculated the crystal as relaxed in r²SCAN, with no atom moved, in r²SCANh, which has 10% exact exchange at every range, with the rest of exchange and correlation from r²SCAN."], "values": {"band_gap_by_r²SCANh_in_eV": 3.78}, "structure": {"cell": {"a": 8.159, "b": 12.974, "c": 9.848}, "sites": [["Pb", "8c", 0.1463, 0.1744, 0.2387], ["V", "8c", 0.0821, 0.5969, 0.9492], ["Se", "8c", 0.1733, 0.5884, 0.5517], ["O", "8c", 0.0463, 0.016, 0.3732], ["O", "8c", 0.1323, 0.6074, 0.3873], ["O", "8c", 0.139, 0.1515, 0.5669], ["O", "8c", 0.1766, 0.6676, 0.8386], ["O", "8c", 0.2313, 0.0409, 0.055], ["F", "8c", 0.0974, 0.7011, 0.0999]], "relaxed_in": "r²SCAN", "starting_structure": "a measured one from the Crystallography Open Database"}, "notes_on_the_results": {"notes": ["Band gap (r²SCANh): 3.78 eV, direct, at Γ. The conduction bands are as low at a point near k = (0, 0, 0.31), to within 0.01 eV. Spin–orbit coupling, which is left out, may narrow this gap. In our tests on 186 insulators with lead, pooled over methods from PBE and r²SCAN to hybrids and G₀W₀, it took 0.3 eV off the gap in the median, and up to 1.4. r²SCAN's own gap is 3.01 eV, and direct. Here k is in the reciprocal axes of the conventional cell."]}, "run_times": {"this_calculation": ["r²SCANh single point with band energies (72 atoms, 4 k-points, bands at 7 k-points): 96 s on 32 vCPUs (AMD EPYC)."]}}